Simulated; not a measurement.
{"formula": "Cu2FeGeSe4", "space_group": "I-42m", "property": "Raman spectrum", "method": {"name": "harmonic modes at Γ, from force constants by displacements in r²SCAN", "program": "The DFT code, with our own scripts for the modes and their symmetries", "known_error": "In our tests on 11 magnets with a gap, ten of them with a U, half of 62 measured Raman lines were met within 1.2%, and nine in ten within 3.8%."}, "notes": ["Only a few kinds of bond are examined in naming a mode's motion, so it may also stretch others.", "The magnetic order has less symmetry than the atoms, and the modes are averaged over its domains, so any splitting that it causes is left out.", "Scattering by magnons is left out.", "The remaining notes are on the crystal's structure and ground state.", "r²SCAN can choose the wrong magnetic order, or give one to a crystal that really has none."], "caution": "The crystal's structure or ground state is in some doubt; see the notes after the results.", "structure": {"cell": {"a": 5.611, "c": 11.005}, "sites": [["Cu", "4d", 0, 0.5, 0.25], ["Fe", "2a", 0, 0, 0], ["Ge", "2b", 0, 0, 0.5], ["Se", "8i", 0.2519, 0.2519, 0.128]], "relaxed_in": "r²SCAN", "starting_structure": "a calculated one from the Materials Project"}, "values": {"lines_allowed_by_symmetry": 14, "strongest_line_cm-1": null, "strongest_line_percent_of_area": null, "strongest_line_efficiency_1e-9_per_cm_per_sr": null, "total_efficiency_1e-9_per_cm_per_sr": null, "lines": [{"frequency_cm-1": 69, "symmetry": "E", "kinetic_energy_and_motion": "Se 43%, Cu 34%, Fe 17%"}, {"frequency_cm-1": 74, "symmetry": "B1", "kinetic_energy_and_motion": "Cu 73%, Se 27%"}, {"frequency_cm-1": 91, "symmetry": "B2", "kinetic_energy_and_motion": "Se 47%, Fe 29%, Ge 24%"}, {"frequency_cm-1": 93, "symmetry": "E", "kinetic_energy_and_motion": "Cu 43%, Se 39%"}, {"frequency_cm-1": 156, "symmetry": "B2", "kinetic_energy_and_motion": "Cu 77%, Se 15%; stretches Cu–Se"}, {"frequency_cm-1": 167, "symmetry": "A1", "kinetic_energy_and_motion": "Se 100%"}, {"frequency_cm-1": 168, "symmetry": "E", "kinetic_energy_and_motion": "Cu 55%, Se 22%; stretches Cu–Se"}, {"frequency_cm-1": 192, "symmetry": "A1", "kinetic_energy_and_motion": "Se 100%"}, {"frequency_cm-1": 194, "symmetry": "E", "kinetic_energy_and_motion": "Se 56%, Cu 44%; stretches Cu–Se"}, {"frequency_cm-1": 213, "symmetry": "B1", "kinetic_energy_and_motion": "Se 73%, Cu 27%; stretches Cu–Se"}, {"frequency_cm-1": 222, "symmetry": "E", "kinetic_energy_and_motion": "Fe 56%, Se 42%"}, {"frequency_cm-1": 232, "symmetry": "B2", "kinetic_energy_and_motion": "Se 51%, Fe 40%"}, {"frequency_cm-1": 246, "symmetry": "E", "kinetic_energy_and_motion": "Ge 59%, Se 41%; stretches Ge–Se"}, {"frequency_cm-1": 262, "symmetry": "B2", "kinetic_energy_and_motion": "Ge 50%, Se 31%, Fe 18%; stretches Ge–Se"}], "optical_modes_by_where_symmetry_allows_them": {"Raman": "2A1 + 2B1", "Raman and infrared": "4B2 + 6E", "neither Raman nor infrared": "A2"}}, "ground_state": {"method": "r²SCAN", "program": "dft", "energy_above_hull_meV_per_atom": 13, "magnetic_order": "antiferromagnetic"}, "notes_on_the_results": {"notes": ["The lines' areas aren't calculated. The DFT code gives a magnet's only in a GGA, and in PBEsol without a U this one has no gap, or almost none.", "A separate calculation of its harmonic spectrum, by frozen waves, found no imaginary mode at its own wavevectors.", "The remaining notes are on the crystal's structure and ground state.", "Without a U, the gap in r²SCAN of a compound with moments on an open d shell can be several times too narrow."]}, "run_times": {"this_property": ["r²SCAN finite-difference Γ-point phonons with their ground state (16 atoms, 120 k-points, spin-polarised): 59 min on 16 vCPUs (AMD EPYC).", "PBEsol single point (16 atoms, 30 k-points, spin-polarised): 22 s on 4 vCPUs (AMD EPYC).", "Together these used 16 vCPU-hours."]}}